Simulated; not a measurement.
{"material": "amorphous Ta₉₀Nb₁₀ oxide", "family": "optical oxide films and glasses", "design": {"base": "Ta", "second": "Nb", "second_percent": 10, "third": null, "third_percent": 0, "fourth": null, "fourth_percent": 0}, "nominal_atomic_percent": {"Nb": 2.86, "O": 71.43, "Ta": 25.71}, "method": "One cell of this glass, which learned potentials quenched from the melt and DFT then relaxed. One cell's values scatter about the glass's. Springs kept the hot anions from pairing. So fast a quench leaves more disorder than a real glass has, and the composition may really crystallise or unmix. VASP then calculated the cells in r²SCAN+rVV10 at one k-point, without spin. A cell counts as relaxed if no force is over 0.15 eV/Å. A learned potential proposes how the ions follow a strain or a field, and directions in which it slides are pinned. That can leave one cell's modulus a fifth too high. The moduli are Voigt's averages, an upper bound. Neighbours are counted within 1.32 times the cation's usual distance to its three nearest anions, and their means are over the cations. The mean bond length averages each kind of bond's median. The formation energy is from the elements' crystals and molecules, whose runs had their own cutoff and k-meshes, with no correction. The electrons' responses are plain r²SCAN's. The spectrum is of independent electrons on a finer mesh, with the empty bands raised by HSE06's shift. Tauc's line is fitted where α is 30,000 to 200,000 per cm, and no gap is given where it ends well below the cells' lowest transitions. The index is at 633 nm, from ε∞ in a finite field, with that spectrum's dispersion.", "check_against_measurements": {"summary": "Against measurements on dense films and bulk glasses of oxides and oxynitrides, this method's mean error, and its root-mean-square error in a change, were: density 1% low and 5% (45 cases); Young's modulus 18% low and 21% (29 cases); index 1% high and 3% (34 cases); dielectric constant κ 3% low and 37% (76 cases); Tauc gap 13% low and 23% (31 cases, and 1 with no value). Over amorphous materials of all sorts, they were 1% high and 2% for 50 bond lengths, and 1% high and 13% for 53 coordination numbers. No formation energy or thermal conductivity was compared.", "properties": {"density": {"bar": "met", "least_change_taken_as_resolved": "12%"}, "Young's modulus": {"bar": "missed, with an error in a change of 21% (23% among films), against a bar of 11% and 64% for predicting no change", "least_change_taken_as_resolved": "26%"}, "refractive index": {"bar": "missed, with an error in a change of 4.1% among films, against a bar of 3.5% and 19% for predicting no change", "least_change_taken_as_resolved": "7%"}, "dielectric constant κ": {"bar": "missed, with an error in a change of 37% (45% among films), against a bar of 15% and 90% for predicting no change", "least_change_taken_as_resolved": "57%"}, "Tauc gap": {"bar": "missed, with an error in a change of 23%, against a bar of 9% and 39% for predicting no change", "least_change_taken_as_resolved": "26%"}, "mean bond length": {"bar": "missed, with an error in a change of 2.7% among films, against a bar of 2% and 22% for predicting no change", "least_change_taken_as_resolved": "4%"}, "mean coordination number": {"bar": "missed, with an error in a change of 13% (15% among films), against a bar of 10% and 69% for predicting no change", "least_change_taken_as_resolved": "17%"}}}, "atoms_in_the_cell": {"Nb": 3, "O": 70, "Ta": 25}, "density_g_per_cm3": 7.06, "youngs_modulus_gpa": 91.676, "mean_coordination": 5.643, "mean_bond_length_angstrom": 1.955, "formation_energy_ev_per_atom": -3.013, "bulk_modulus_gpa": 59.732, "shear_modulus_gpa": 36.841, "failures": [], "structure_from_the_learned_potential": {"cubic_cell_side_angstrom": 11.273, "positions_angstrom": {"Nb": [[6.357, 2.612, 10.748], [2.344, 5.051, 4.08], [0.435, 11.134, 5.652]], "O": [[3.518, 8.098, 6.235], [2.842, 0.59, 9.131], [0.535, 4.381, 6.873], [10.243, 8.032, 6.066], [5.51, 4.458, 6.499], [5.039, 3.211, 2.228], [5.003, 7.788, 2.126], [6.907, 9.148, 2.95], [8.275, 3.572, 3.506], [10.27, 2.661, 8.4], [5.973, 5.364, 4.069], [6.082, 9.624, 7.333], [1.007, 2.209, 0.496], [4.791, 7.957, 9.633], [8.531, 10.534, 8.4], [8.029, 3.489, 6.69], [0.075, 0.728, 9.89], [3.492, 3.649, 4.193], [10.172, 3.796, 10.989], [3.712, 5.141, 8.861], [4.711, 1.722, 11.187], [3.013, 2.976, 7.242], [1.14, 6.861, 4.46], [7.103, 1.304, 9.616], [3.883, 9.572, 3.863], [7.037, 5.783, 1.946], [10.494, 7.87, 8.928], [2.406, 7.401, 11.167], [5.125, 6.912, 7.506], [7.305, 0.921, 6.566], [5.373, 0.434, 2.966], [3.813, 1.195, 5.219], [10.079, 5.315, 4.972], [8.292, 8.08, 7.757], [9.94, 10.617, 6.049], [3.667, 10.487, 7.099], [3.695, 6.679, 4.13], [1.446, 3.593, 9.308], [1.372, 9.549, 5.294], [2.996, 5.383, 6.051], [4.947, 10.194, 0.742], [2.219, 8.324, 2.356], [2.705, 1.428, 2.552], [0.251, 10.801, 1.634], [1.407, 0.923, 6.809], [5.888, 4.044, 9.822], [5.24, 1.621, 7.593], [8.917, 6.418, 10.827], [1.665, 6.549, 8.174], [10.233, 2.687, 5.328], [0.541, 9.24, 10.76], [6.051, 7.535, 5.055], [6.063, 2.64, 4.487], [5.155, 10.585, 9.299], [0.86, 4.044, 3.816], [4.689, 5.936, 0.123], [8.594, 7.198, 3.749], [2.623, 5.463, 2.156], [10.572, 2.256, 2.514], [2.479, 9.022, 8.959], [2.423, 10.8, 0.046], [0.203, 10.065, 8.065], [10.948, 7.361, 1.05], [7.018, 6.13, 9.115], [0.452, 5.882, 10.442], [10.882, 8.65, 3.238], [9.495, 5.365, 7.868], [0.632, 0.678, 4.059], [7.301, 3.186, 0.966], [10.205, 5.107, 2.25]], "Ta": [[1.318, 10.612, 9.611], [10.019, 3.727, 6.916], [3.519, 6.839, 1.272], [4.883, 6.116, 5.767], [4.105, 0.035, 10.679], [10.326, 5.609, 0.43], [2.224, 4.578, 7.751], [5.166, 6.085, 9.509], [0.832, 1.229, 2.103], [9.782, 9.348, 7.542], [0.558, 8.87, 1.625], [5.244, 9.869, 2.568], [6.664, 4.082, 2.702], [1.12, 7.496, 9.622], [3.378, 1.074, 7.064], [10.156, 3.712, 3.673], [8.779, 6.686, 8.88], [6.397, 2.734, 6.317], [6.806, 11.266, 8.083], [6.779, 7.18, 3.333], [4.265, 1.948, 3.495], [10.401, 7.156, 4.5], [2.651, 8.309, 4.594], [4.419, 8.87, 7.917], [0.1, 2.642, 10.086]]}}, "structure_relaxed_by_dft": {"cubic_cell_side_angstrom": 11.168, "positions_angstrom": {"Nb": [[6.086, 2.601, 11.028], [2.328, 4.97, 4.069], [0.32, 11.04, 5.602]], "O": [[3.581, 7.928, 6.186], [2.736, 0.549, 9.027], [0.659, 4.162, 6.646], [10.118, 7.945, 5.949], [5.465, 4.408, 6.466], [5.142, 3.065, 1.949], [5.039, 7.711, 2.175], [6.966, 9.088, 2.91], [8.285, 3.589, 3.493], [10.137, 2.695, 8.282], [5.967, 5.326, 4.042], [6.103, 9.684, 7.198], [1.01, 2.122, 0.416], [4.87, 7.945, 9.552], [8.445, 10.408, 8.459], [7.995, 3.642, 6.448], [11.095, 0.736, 9.739], [3.651, 3.689, 3.976], [10.057, 3.799, 10.951], [3.682, 5.223, 8.746], [4.418, 1.566, 0.017], [3.089, 2.91, 7.341], [1.215, 6.712, 4.524], [6.803, 1.372, 9.725], [3.983, 9.503, 3.975], [7.002, 5.719, 1.884], [10.359, 7.789, 8.772], [2.084, 7.654, 0.218], [5.237, 6.881, 7.453], [7.505, 1.138, 6.761], [5.418, 0.464, 2.886], [3.71, 1.223, 5.092], [10.079, 5.16, 4.981], [8.109, 7.957, 7.683], [9.702, 10.512, 5.959], [3.573, 10.336, 7.017], [3.696, 6.618, 4.024], [1.377, 3.648, 9.234], [1.361, 9.491, 5.292], [3.042, 5.284, 5.978], [4.78, 9.992, 0.796], [2.295, 8.357, 2.499], [2.679, 1.371, 2.479], [0.157, 10.627, 1.579], [1.347, 0.971, 6.694], [5.601, 4.075, 10.18], [5.23, 1.491, 7.373], [8.781, 6.341, 10.692], [1.482, 6.396, 8.081], [10.167, 2.526, 5.219], [0.316, 9.207, 10.5], [6.069, 7.515, 5.007], [6.056, 2.612, 4.379], [5.087, 10.47, 9.198], [0.987, 3.764, 3.767], [4.396, 6.094, 0.117], [8.58, 7.054, 3.686], [2.449, 5.443, 2.15], [10.432, 2.198, 2.376], [2.381, 8.832, 8.917], [2.235, 10.573, 0.03], [0.183, 9.979, 7.814], [10.602, 7.484, 0.958], [6.968, 5.742, 8.907], [0.529, 5.858, 10.499], [10.978, 8.428, 3.171], [9.596, 5.341, 7.772], [0.577, 0.591, 3.966], [7.431, 3.153, 1.015], [10.323, 5.186, 2.337]], "Ta": [[1.175, 10.553, 9.408], [9.957, 3.713, 6.73], [3.399, 6.892, 1.455], [4.894, 6.105, 5.698], [3.956, 11.068, 10.602], [10.225, 5.633, 0.478], [2.196, 4.532, 7.672], [5.15, 6.038, 9.445], [0.796, 1.155, 2.025], [9.589, 9.223, 7.434], [0.676, 8.776, 1.41], [5.265, 9.774, 2.607], [6.676, 4.025, 2.684], [1.043, 7.47, 9.505], [3.309, 1.04, 6.963], [10.17, 3.632, 3.619], [8.657, 6.532, 8.764], [6.391, 2.749, 6.219], [6.783, 0.134, 8.151], [6.76, 7.126, 3.274], [4.23, 1.916, 3.39], [10.371, 7.05, 4.388], [2.622, 8.268, 4.584], [4.539, 8.827, 7.814], [0.023, 2.662, 9.976]]}}, "run_times": ["melt and quench on the learned potential PET-MAD-S 1.6 (with VASP's single points, to correct its pressure), 6 runs (98 atoms): 4,353 to 10,570 s each on 4 vCPUs (AMD EPYC, Intel Xeon).", "r²SCAN+rVV10 relaxation in VASP, 6 runs (98 atoms): 650 to 1,570 s each on 16 vCPUs (AMD EPYC, Intel Xeon).", "r²SCAN response to a field in VASP, 4 runs (98 atoms): 1,392 to 4,024 s each on 16 vCPUs (AMD EPYC, Intel Xeon).", "r²SCAN+rVV10 force constants in VASP, 4 runs (98 atoms): 490 to 1,054 s each on 16 vCPUs (AMD EPYC, Intel Xeon).", "r²SCAN+rVV10 elastic constants in VASP, 6 runs (98 atoms): 832 to 1,708 s each on 16 vCPUs (AMD EPYC, Intel Xeon).", "HSE06 levels in VASP, 4 runs (98 atoms): 247 to 406 s each on 16 vCPUs (AMD EPYC, Intel Xeon).", "r²SCAN optical spectrum in VASP, 4 runs (98 atoms): 523 to 1,354 s each on 16 vCPUs (AMD EPYC, Intel Xeon)."]}